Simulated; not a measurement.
{"formula": "YOF", "space_group": "Pnma", "property": "point defect", "of": {"defect": "O vacancy"}, "method": {"name": "HSE06 supercell at one k-point, with the atoms held where r²SCAN left them after a search in PBEsol, and corrected for its size", "program": "VASP 6.6.1, with our DFT code for the band gap and the permittivities, and pydefect 0.10.1 for the correction", "known_error": "Seven anion vacancies' levels were 0.5 eV from measured ones on average."}, "notes": ["Charges from +2 to −4 were calculated, in a supercell of 96 atoms whose images lie 11.0 Å apart. There, at one mean-value k-point, away from Γ, VASP relaxed 17 defect structures with PBEsol, and then, with r²SCAN, the best at each charge that the defect held. A relaxation stops, often at its first step in the second functional, once it is predicted to gain under 4 meV more in the first or 8 meV in the second, and that gain is counted. One that runs out of steps may have up to 50 meV left. The size correction (after Kumagai and Oba) uses a static permittivity of 8.4 to 13.8 by axis.", "A charge more negative than −2 would be unusual for this defect, and isn't counted.", "Only the nearest neighbours are listed, so longer bonds may be left out.", "The remaining notes are on the crystal's structure and ground state.", "The gap in r²SCAN is typically 20 to 30% too narrow, by our tests."], "caution": "Some of these results are doubtful; see the notes after them.", "structure": {"cell": {"a": 10.961, "b": 3.697, "c": 4.064}, "sites": [["Y", "4c", 0.1014, 0.25, 0.2467], ["O", "4c", 0.0165, 0.25, 0.7449], ["F", "4c", 0.2736, 0.25, 0.5884]], "relaxed_in": "r²SCAN", "starting_structure": "a calculated one from the Alexandria database"}, "values": {"host_band_gap_eV": 6.66, "stable_charges": null, "transition_levels": [{"charges": "+2/+1", "above_valence_band_eV": 3.63, "below_conduction_band_eV": 3.03}, {"charges": "+1/0", "above_valence_band_eV": 4.4, "below_conduction_band_eV": 2.26}, {"charges": "0/-1", "above_valence_band_eV": 6.1, "below_conduction_band_eV": 0.55}]}, "ground_state": {"method": "r²SCAN", "program": "our DFT code", "energy_above_hull_meV_per_atom": 19, "magnetic_order": "none"}, "notes_on_the_results": {"notes": ["VASP then ran HSE06 on seven of the defect's structures and on the perfect cell, with the atoms held. Those are the states that were stable in r²SCAN or might become so, and the hybrid hasn't tested any other charge. The valence-band top is the perfect cell's highest level, moved by r²SCAN's step from its k-point to the true top, and the gap of 6.7 eV is HSE06's by our DFT code.", "The study in r²SCAN has these doubts. At a charge of −3, but for the move of the conduction-band bottom to HSE06's, electrons are bound hardly more deeply than in the perfect crystal, if at all, and may lie on the host. So that charge isn't counted. The closed shell at a charge of −2 came out unstable beside a stable open one, from whose structure it wasn't started. So a lower form or spin of it may have been missed, and its energy and levels aren't settled. With the Fermi level at the conduction-band bottom, F on O's site and a distant vacancy of F together cost 1.1 eV less, so there this vacancy may turn into such a pair. Whether a charge more negative than −2 is stable isn't known, since that turns on an energy that this method can't give. The hybrid ran only on its structures, so a level beside a charge of −2 and −3 isn't settled here either.", "As the Fermi level rises through the gap, the defect's charge seems to go from +2 to +1, then 0, then −1, then −3, then −4. (+2/+1) lies 3.63 eV above the valence-band top and 3.03 eV below the conduction-band bottom. (+1/0) lies 4.40 eV above the valence-band top and 2.26 eV below the conduction-band bottom. (0/−1) lies 6.10 eV above the valence-band top and 0.55 eV below the conduction-band bottom. (−1/−3) isn't settled, and came out 6.18 eV above the valence-band top and 0.48 eV below the conduction-band bottom. It takes more than one electron at once (negative U), and there the charge −2 lies 0.21 eV higher. (−3/−4) isn't settled, and came out 6.46 eV above the valence-band top and 0.19 eV below the conduction-band bottom.", "Counting from the valence-band top, the study from r²SCAN's energies, in the same gap, has (+2/+1) at 3.61 eV; (+1/0) at 4.40 eV; (0/−1) at 5.98 eV; (−1/−3) at 6.05 eV; (−3/−4) at 6.46 eV. Not all of that study's levels are settled.", "At a charge of +2, its 4 nearest Y (at first 2.23 to 2.26 Å away) move about 0.25 Å outwards. At a charge of +1, with one unpaired electron and 82% of the atoms' spin on four Y, its 4 nearest Y (at first 2.23 to 2.26 Å away) move about 0.1 Å outwards. At a charge of 0, its 4 nearest Y (at first 2.23 to 2.26 Å away) move by under 0.05 Å on average. At a charge of −1, with one unpaired electron and 53% of the atoms' spin on two Y, its 4 nearest Y (at first 2.23 to 2.26 Å away) move about 0.05 Å inwards. At a charge of −3, with one unpaired electron, one F atom nearby moves 1.3 Å, and then has 3 Y at 2.25 to 2.42 Å, 2 F at 2.42 to 2.65 Å and 1 O at 2.71 Å, while 3 other F atoms move 1.1 to 1.3 Å.", "That near the conduction-band bottom, and at so high a charge, (−3/−4) may not lie in the gap at all, given the error of the correction for the cell's size. At a charge of −3 or −4 the defect has more electrons than its kind usually holds. The extra electrons may be trapped on the host's atoms beside it, and no run shows whether they would be lower if trapped far away.", "In the study in r²SCAN, the last electron at a charge of −1 is bound hardly more deeply, if at all, than one that traps itself in the perfect crystal, which gains 0.69 eV with its self-interaction avoided. So it may belong or pass to the host, and that charge may not be stable. HSE06 often makes so wide a gap too narrow, by a few tenths of an eV or, in the widest, by over 2 eV, so levels may lie further from one edge or both than is given, and one just inside the true gap may be missed.", "The remaining notes are on the crystal's structure and ground state.", "The crystal lies 19 meV per atom above another structure of this formula, a measured one (COD 2106385) in space group R-3m."]}, "run_times": {"this_property": ["Our DFT code, r²SCAN single point (12 atoms, 60 k-points): 7 s on 4 vCPUs (AMD EPYC).", "Our DFT code, HSE06 single point (12 atoms, 36 k-points): 25 s on 16 vCPUs (AMD EPYC).", "Our DFT code, r²SCAN single point with band energies (12 atoms, 120 k-points, bands at 4 k-points): 13 s on 4 vCPUs (AMD EPYC).", "Our DFT code, r²SCAN DFPT Γ-point phonons, permittivity and Born charges with their ground state (12 atoms, 60 k-points, further k-points of its own for the field's response): 19 s on 16 vCPUs (AMD EPYC).", "pydefect, finite-size charge corrections, 27 runs: 2 to 3 s each on 4 vCPUs, summing to 62 s.", "Its runs, timed or not, include those on the perfect crystal, and the semilocal search for the defect's structures."]}}